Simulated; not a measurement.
{"step": "CH3CH2OH* → CH2CH2OH* + H*", "covered_by": "PF3*, 3 in the cell, or 3.0 a nm²", "face": "Rh(111)", "about": "Part of a network of reactions for the thermal atomic layer deposition of Rh on itself. The slab was cut from the crystal at rev-vdW-DF2's lattice (a = 3.811 Å), and is 6.6 Å thick, with its lowest 50% of atoms held. In rev-vdW-DF2's tests of this slab with Cl, CO and an adatom, a finer k-mesh than the energies' moved an energy of adsorption by up to 0.01 eV (0.6%), a wider cell (where the site was the same) by 0.04 eV (2.1%), and more held layers by 0.06 eV (3.0%), where the percentages are of those energies' mean size. The clean slab has no moment in rev-vdW-DF2, but r²SCAN+rVV10 has a magnetic state that is 3 meV an atom lower, which isn't used.", "method": "Plane-wave PAW DFT in our DFT code. rev-vdW-DF2 made the structures and vibrations, from starts that learned potentials proposed, and r²SCAN+rVV10, optB88-vdW and RPBE are single points on those structures. optB88-vdW is close kin to rev-vdW-DF2, so their agreement shows little. RPBE has no dispersion, so it binds large fragments too weakly, to the slab and to each other. A star marks what is adsorbed. Energies are electronic, with no zero-point energy unless they say so. PET-MAD ran with D3 dispersion. The slab is Rh64, with its lowest 32 atoms held, in a cell of 1.01 nm² by 25 Å, with a dipole correction. Its k-mesh is 2×2 shifted for structures and 3×3 shifted for energies, which are extrapolated from a Gaussian smearing of 0.2 eV. Each energy had a search for lower electronic states. rev-vdW-DF2's also tested for a magnet, and the other methods have spin only where it found one. In a bond or a structure the slab's atoms are marked (s) and the layer's (l), and z is from the slab's highest atom under the layer alone. Atoms count as bonded within 1.22 times the sum of their covalent radii plus 0.1 Å, and hollows of different stacking aren't told apart. Wavenumbers are with the slab held still, so by the reduced mass the stretch of a bond to one of its atoms is too low, by up to about half where that atom is much the lighter. The layer is held still too, so the stretch of a heavy atom's bond to one of its light atoms can be several times too low. The layer's copies are spectators, and whatever the equation names is added to them. Every structure has that same count, which stay whole on the slab but are arranged anew, and its energy is taken against the layer alone, as its own search arranged it, which needn't be the lowest way. What is added can squeeze the spectators into the rest of a small cell, which can cost more than on a wide face at this coverage. Only a metal atom that is added, bare or in a complex, may bond to spectators, and not if one of its ligands is their like. Any other bond to one counts as another species, and so as another step. Whether such a layer would form, or last at a process's temperature, isn't tested here. Each reactant and product is at its lowest found, in a cell of its own with the whole layer.", "the_layer_alone_in_rev-vdW-DF2": {"copies_by_their_bonds": {"P to 1 Rh": 3}}, "search": "The learned potential PET-MAD began 18 scans and 40 guesses with the bonds half made, tried tops in 64 further arrangements of the spectators, and refined the lowest. DFT tried 3 of its lowest paths, and a lower one may exist. Moves between sites, of the spectators too, are taken to be faster than the step.", "known_errors": ["Against 15 barriers of small molecules on Ru, Rh, Ir and NiAl, derived from measurements (three are those of functionals that match molecular beams, one of them RPBE), the mean absolute error was 0.41 eV (46% of the mean size) in rev-vdW-DF2, 0.50 (55%) in r²SCAN+rVV10, 0.35 (39%) in optB88-vdW and 0.16 (18%) in RPBE. On average rev-vdW-DF2 put the 7 from the gas 0.56 eV (77%) too low, the 5 splittings on the surface 0.29 eV (31%) too low and the 3 recombinations 0.28 eV (22%) too high. In rev-vdW-DF2, 29 differences between them of over 0.2 eV (0.87 on average) were 58% off, and 86% had the right sign. So rev-vdW-DF2 missed our pass mark (0.2 eV and 25%, with differences under 50% off and 85% right in sign). RPBE met it. Trends between faces are barely tested. No measured case had a halogen, a precursor or a large ligand, or was on Mo or a silicide.", "That check is of clean faces. Among spectators only two values were checked, water's binding among O on Ru and CO's barrier to burning among O on Rh (with 0.44 of a layer, against the measured 0.5), and the mean absolute error was 0.18 eV (20% of the mean size) in rev-vdW-DF2, 0.33 (37%) in r²SCAN+rVV10, 0.18 (21%) in optB88-vdW and 0.27 (30%) in RPBE. These are too few for a pass.", "A lower arrangement may exist. A fragment that is no step's reactant has seldom had such a start.", "Of 161 random states and tops on covered faces, a search twice as long from another seed found one lower by over 0.1 eV for 29 (18%), by 1.12 eV at most, and only a higher one for 25. It found one for 1 of the 2 that had none.", "In 14 random cases with no spin in the narrower cells, VASP's r²SCAN+rVV10 gave the saddles' heights over their two ends within 0.008 eV of this program's on average (1.0% of their mean size), and 0.04 eV at worst."], "outcome": "The top is a saddle that was converged on DFT's forces, with a negative curvature along its mode. DFT relaxations from its two sides gave the structures before and after it. Those could stop at 0.05 eV/Å, so either may be a shelf and no true minimum.", "top_above_the_reactants_eV": {"covered": {"rev-vdW-DF2": 0.63, "r²SCAN+rVV10": 0.6, "optB88-vdW": 0.74, "RPBE": 0.91, "range": "0.31 eV, 43% of their mean size (0.14 eV without RPBE)"}, "clean": {"rev-vdW-DF2": 0.64, "r²SCAN+rVV10": 0.59, "optB88-vdW": 0.74, "RPBE": 0.91}}, "top_above_the_free_molecule_eV": {"covered": {"rev-vdW-DF2": -0.24, "r²SCAN+rVV10": -0.48, "optB88-vdW": -0.24, "RPBE": 1.05, "range": "1.53 eV, 304% of their mean size (0.24 eV without RPBE)", "signs": "differ, but only by RPBE's"}, "clean": {"rev-vdW-DF2": -0.12, "r²SCAN+rVV10": -0.36, "optB88-vdW": -0.07, "RPBE": 0.96}}, "top_above_the_products_eV": {"covered": {"rev-vdW-DF2": 0.65, "r²SCAN+rVV10": 0.71, "optB88-vdW": 0.67, "RPBE": 0.6, "range": "0.11 eV, 17% of their mean size (0.06 eV without RPBE)"}, "clean": {"rev-vdW-DF2": 0.68, "r²SCAN+rVV10": 0.74, "optB88-vdW": 0.7, "RPBE": 0.63}}, "reaction_energy_eV": {"covered": {"rev-vdW-DF2": -0.01, "r²SCAN+rVV10": -0.11, "optB88-vdW": 0.08, "RPBE": 0.31, "range": "0.42 eV, 329% of their mean size (0.19 eV without RPBE)", "signs": "differ"}, "clean": {"rev-vdW-DF2": -0.04, "r²SCAN+rVV10": -0.15, "optB88-vdW": 0.05, "RPBE": 0.28}}, "rise_of_the_top_from_the_clean_face_eV": {"rev-vdW-DF2": -0.12, "r²SCAN+rVV10": -0.12, "optB88-vdW": -0.17, "RPBE": 0.09, "range": "0.26 eV, 208% of their mean size (0.05 eV without RPBE)", "signs": "differ, but only by RPBE's"}, "rates": {"about": "By transition-state theory, at kT/h over the highest in free energy of the top and the two sides, with no tunnelling, diffusion or count of equivalent paths. Where two fragments meet, a constant is per site, and is to be multiplied by both coverages. The adsorbate's atoms vibrate harmonically on a rigid slab, with imaginary modes and those under 50 cm⁻¹ raised to that, which understates the entropy of what is loosely bound. They leave out the layer's own vibrations and the entropy of its arrangements.", "°C": [200, 300, 400], "forward": {"rev-vdW-DF2_zero_point_change_to_the_top_eV": -0.16, "rev-vdW-DF2_prefactor_over_the_top_at_300_°C_per_s": "1.2e+12", "log10_rate_constant_per_s": {"rev-vdW-DF2": [7.0, 7.9, 8.6], "r²SCAN+rVV10": [7.4, 8.2, 8.8], "optB88-vdW": [5.8, 6.9, 7.7], "RPBE": [4.0, 5.5, 6.5], "range": [3.4, 2.7, 2.3], "range_without_RPBE": [1.6, 1.3, 1.1]}}, "backward": {"rev-vdW-DF2_zero_point_change_to_the_top_eV": -0.02, "rev-vdW-DF2_prefactor_over_the_top_at_300_°C_per_s": "1.4e+13", "log10_rate_constant_per_s": {"rev-vdW-DF2": [6.4, 7.6, 8.5], "r²SCAN+rVV10": [5.7, 7.1, 8.0], "optB88-vdW": [6.2, 7.5, 8.4], "RPBE": [6.9, 8.0, 8.8], "range": [1.2, 0.9, 0.8], "range_without_RPBE": [0.7, 0.5, 0.5]}}, "from_the_gas": {"about": "Of an ideal gas that is trapped at every collision, and then either leaves or takes this step, on 15 sites a nm². It assumes a free way to where the path begins, which may be a ready hole in the layer, so the real chance may be orders of magnitude lower.", "collisions_per_site_and_s_at_10_Pa": [12000.0, 11000.0, 10000.0], "log10_chance_per_collision_if_the_way_in_is_free": {"rev-vdW-DF2": [-1.3, -1.8, -2.1], "r²SCAN+rVV10": [0.0, -0.2, -0.5], "optB88-vdW": [-1.3, -1.8, -2.1], "RPBE": [-15.0, -13.1, -11.8], "range": [15.0, 12.9, 11.3], "range_without_RPBE": [1.3, 1.6, 1.6]}}}, "in_rev-vdW-DF2": {"apart": {"CH3CH2OH*": "O to 1 Rh", "CH2CH2OH*": "C to 1 Rh; O to 1 Rh", "H*": "H to 3 Rh"}, "along_the_path": {"before": {"eV_against_the_top_on_the_structures_mesh": -0.61, "parting_C1–H4_Å": 1.11, "bonded": "O to 1 Rh"}, "top": {"eV_against_the_top_on_the_structures_mesh": 0.0, "parting_C1–H4_Å": 1.52, "bonded": "C to 1 Rh; H to 1 Rh; O to 1 Rh"}, "after": {"eV_against_the_top_on_the_structures_mesh": -0.46, "parting_C1–H4_Å": 2.43, "bonded": "C to 1 Rh; H to 3 Rh; O to 1 Rh"}}, "at_the_top": {"bonds_to_the_slab_Å": {"C1–Rh(s)": [2.23], "H4–Rh(s)": [1.65], "O8–Rh(s)": [2.24]}, "own_bonds_Å": {"C1–H2": 1.1, "C1–H3": 1.1, "C1–C5": 1.51, "C5–H6": 1.1, "C5–H7": 1.1, "C5–O8": 1.45, "O8–H9": 0.98}, "bader_charge_e": 0.07, "bader_charges_e": {"C1": -0.14, "H2": 0.05, "H3": 0.05, "H4": 0.03, "C5": 0.46, "H6": 0.04, "H7": 0.04, "O8": -1.04, "H9": 0.58}, "work_function_eV": {"the_layer_alone": 5.61, "with_it": 4.96}, "wavenumbers_cm-1": "892i 91 119 134 196 263 342 384 473 532 720 881 897 1021 1052 1153 1203 1309 1347 1377 1417 1749 2915 2928 2962 2978 3544", "to_the_nearest_spectators_Å": ["H9–F(l) 2.18", "H7–F(l) 2.77", "O8–P(l) 3.19"], "structure_Å": "C1 0.00 0.00 2.19; H2 -0.05 0.92 2.81; H3 -1.00 -0.46 2.25; H4 0.54 1.00 1.19; C5 1.09 -0.89 2.74; H6 0.95 -1.06 3.82; H7 2.09 -0.46 2.58; O8 1.14 -2.20 2.11; H9 0.30 -2.68 2.30; Rh(s) 0.03 0.03 -0.04; Rh(s) 1.38 -2.30 -0.12; F(l) -1.50 -3.76 2.89; F(l) 4.46 0.91 2.94; P(l) 2.87 -4.88 2.12"}}, "notes": ["In RPBE the reactant lies above the free molecule at this structure, so barriers and rates from that state mean little there."], "doubts": ["The barrier to getting through the layer from the gas has no estimate here, and may be what limits this step."], "run_times": ["a search for a fragment's layers with the learned potential PET-MAD (96 atoms): 1,648 s on 16 vCPUs (AMD EPYC).", "anneals by molecular dynamics, and relaxations with a learned potential, and not DFT (76 atoms): 96 s on one shared H100.", "relaxations with a learned potential, and not DFT (76 atoms): 1 s on one shared H100.", "rev-vdW-DF2 relaxation of a slab in our DFT code, 4 runs (76 atoms): 60 to 144 s each on 16 vCPUs (AMD EPYC).", "rev-vdW-DF2 single point on a slab in our DFT code, with a search for lower electronic states, 4 runs (76 to 85 atoms): 34 to 627 s each on 16 vCPUs (AMD EPYC, Intel Xeon).", "a search for a fragment's poses with the learned potential PET-MAD (73 atoms): 533 s on 16 vCPUs (AMD EPYC).", "a search for a step's saddles with the learned potential PET-MAD, 2 runs (73 to 85 atoms): 588 to 841 s each on 16 vCPUs (AMD EPYC, Intel Xeon).", "a search for a fragment's poses among spectators with the learned potential PET-MAD (85 atoms): 486 s on 16 vCPUs (AMD EPYC).", "rev-vdW-DF2 search for a saddle and its ends in our DFT code, with the learned potential PET-MAD choosing the steps (85 atoms): 3,228 s on 16 vCPUs (Intel Xeon).", "r²SCAN+rVV10 single point on a slab in our DFT code, with a search for lower electronic states, 2 runs (76 to 85 atoms): 159 to 227 s each on 16 vCPUs (AMD EPYC).", "optB88-vdW single point on a slab in our DFT code, with a search for lower electronic states, 2 runs (76 to 85 atoms): 82 to 127 s each on 16 vCPUs (AMD EPYC, Intel Xeon).", "RPBE single point on a slab in our DFT code, with a search for lower electronic states, 2 runs (76 to 85 atoms): 60 to 76 s each on 16 vCPUs (AMD EPYC, Intel Xeon).", "rev-vdW-DF2 force constants of an adsorbate by finite differences in our DFT code, 2 runs (85 atoms): 423 to 2,185 s each on 16 vCPUs (AMD EPYC, Intel Xeon)."]}